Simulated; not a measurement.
{"formula": "Mg8B5N10I", "space_group": "Imma", "property": "point defect", "of": {"defect": "Ho on Mg's site", "site": ["Mg", "8i", 0.2039, 0.25, 0.0252]}, "method": {"name": "r²SCAN supercell at one k-point, searched from several starting structures in PBEsol, corrected for its size, and set against HSE06's band edges, with the 4f electrons of Ho held in the core, as many as Ho³⁺ has", "program": "VASP 6.6.1, with our DFT code for the band edges and the permittivity, and pydefect 0.10.1 for the correction", "known_error": "This sort of defect wasn't checked systematically, but donors' levels deeper than 0.1 eV were 0.4 eV from measured ones on average, and anion vacancies' 0.6 eV; any level at which the 4f shell of Ho gains or loses an electron is missing, and so is any charge that needs one; formation energies were 0.5 eV off for Schottky and Frenkel pairs, nearly all in halides, and a like calculation of neutral oxygen vacancies was 0.8 eV off."}, "notes": ["The 4f electrons of Ho are held in the core, so any band edge, level or trapping that they would bring is left out.", "The remaining notes are on the crystal's structure and ground state.", "The gap in r²SCAN is typically 20 to 30% too narrow, by our tests."], "caution": "Some of these results are doubtful; see the notes after them.", "values": {"host_band_gap_eV": 3.93, "stable_charges": [1, 0], "further_charges_may_be_stable": true, "transition_levels": [{"charges": "+1/0", "above_valence_band_eV": null, "below_conduction_band_eV": null}], "formation_energy_with_fermi_level_at_valence_band_top_eV": {"+1": -1.62, "0": null, "-1": 5.92}, "formation_energy_with_fermi_level_in_mid_gap_eV": 0.34, "growth_for_these_energies": {"favours_the_defect": "most", "chemical_potentials_from_elements_at_0_K_eV": {"Ho": -1.78, "Mg": 0.0}, "in_equilibrium_with": ["the phases into which the crystal would decompose, in its place", "elemental Mg", "solid Mg₃N₂ from the Materials Project", "solid HoN from the Materials Project"]}, "unpaired_electrons_outside_4f_shells": {"+1": 0, "0": 1}}, "structure": {"cell": {"a": 9.347, "b": 13.526, "c": 11.18}, "sites": [["Mg", "8f", 0.2487, 0, 0], ["Mg", "8g", 0.25, 0.0657, 0.25], ["Mg", "8g", 0.25, 0.6452, 0.25], ["Mg", "8i", 0.2039, 0.25, 0.0252], ["B", "4e", 0, 0.25, 0.8463], ["B", "8h", 0, 0.0443, 0.6481], ["B", "8h", 0, 0.1138, 0.0994], ["N", "8i", 0.1425, 0.25, 0.8492], ["N", "16j", 0.1424, 0.0432, 0.65], ["N", "16j", 0.1431, 0.1152, 0.0972], ["I", "4e", 0, 0.25, 0.4031]], "relaxed_in": "r²SCAN", "starting_structure": "a measured one from the Crystallography Open Database"}, "ground_state": {"method": "r²SCAN", "program": "our DFT code", "energy_above_hull_meV_per_atom": 13, "magnetic_order": "none"}, "notes_on_the_results": {"notes": ["Charges from +1 to −1 were calculated, in a supercell of 96 atoms whose images lie 9.9 Å apart. There, at one mean-value k-point, away from Γ, VASP relaxed 13 defect structures with PBEsol, and then, with r²SCAN, the best at each charge that the defect held. A relaxation stops, often at its first step in the second functional, once it is predicted to gain under 4 meV more in the first or 8 meV in the second, and that gain is counted. One that runs out of steps may have up to 50 meV left. The size correction (after Kumagai and Oba) uses a static permittivity of 5.2 to 7.2 by axis. Of three sites it is on the one that is lowest at a charge of +1, by 0.06 and 0.43 eV in PBEsol. Its other charges were started only there, and on another site its levels may differ. Of the four sites that Mg has, only three were calculated.", "Aligned by the mean electrostatic potential, HSE06's valence-band top lies 0.57 eV below r²SCAN's, and its conduction-band bottom 0.19 eV above r²SCAN's, whose gap is 3.17 eV with the supercell's settings. These values leave out spin–orbit coupling, which hardly changes the ground state's gap. Unless it is said below, a deep level stays put while those edges move, so its depth changes by that edge's shift.", "It isn't known whether the defect can turn negative.", "At a charge of +1, it has 3 N at 2.18 to 2.22 Å and 1 I at 2.90 Å, where Mg had 3 N at 2.06 Å and 1 I at 2.88 Å, and lies 0.4 Å off the site. At a charge of 0 the defect has the localised electron. 47% of its orbital is on one Ho, with 14% in all on two N nearby. The Ho's 3 bonds to N, of 2.18 to 2.22 Å, lengthen by 0.02 Å, and its bond to I, of 2.90 Å, lengthens by 0.18 Å. The Ho moves 0.28 Å relative to those neighbours.", "These energies put the crystal 13 meV per atom above its competing phases of other formulas, which is within the functional's error, so it is taken as level with them, which narrows the chemical potentials' range or fixes them.", "The following capture's numbers are only for information, and aren't settled, since the energy of one of its two charges isn't. At a charge of 0 the defect can capture a hole from the valence-band top, which frees 3.08 eV. The atoms then move, by 4.3 amu^½ Å in mass-weighted distance, and give 1.16 eV to phonons, so the emission peaks at 1.92 eV. Of that relaxation, 0.24 eV is the correction for the cell's size, mostly for the ions' polarisation beyond it. The motion and its forces are only those within the cell. By the forces that set off that motion, the phonons' mean energy is 73 meV, and so the Huang–Rhys factor is 16. That makes the band 0.69 eV wide at half its height in the cold, and 0.73 eV at 300 K. The two states' parabolas cross 0.80 eV up, which is the classical barrier to capture without light. Any error in HSE06's gap passes into these energies.", "At a charge of 0 the electron is loosely trapped. In our tests such ones came out up to 1.1 eV deeper than in HSE06, so that charge's energy and levels aren't settled.", "These numbers aren't settled, and are only for information. With the Fermi level at the valence-band top, the formation energy came out at 1.46 eV at a charge of 0. A localised carrier's energy is from an orbital of the distorted cell without it, and moves with its band edge from r²SCAN to HSE06. Counted from the valence-band top, the runs put the level (+1/0) at 3.08 eV.", "I₂ and N₂ are taken as no richer than at 1000 K and 1 bar, and all else is at 0 K. With the Fermi level less than 1.62 eV above the valence-band top its energy is below zero, so it would form until it had pushed the Fermi level back.", "Only the nearest neighbours are listed, so longer bonds may be left out. HSE06 often makes so wide a gap too narrow, by a few tenths of an eV or, in the widest, by over 2 eV, so levels may lie further from one edge or both than is given, and one just inside the true gap may be missed. The edges' error also passes into the formation energies of charged states, and of those with a shallow or localised carrier."]}, "run_times": {"this_property": ["Our DFT code, HSE06 single point (48 atoms, 2×2×2 k-mesh): 2.1 min on 16 vCPUs (Intel Xeon).", "Our DFT code, r²SCAN single point with band energies (48 atoms, 3×3×3 k-mesh, bands at 4 k-points): 8 s on 16 vCPUs (AMD EPYC).", "Our DFT code, r²SCAN DFPT Γ-point phonons, permittivity and Born charges with their ground state (48 atoms, 16 k-points, further k-points of its own for the field's response): 1.8 min on 16 vCPUs (AMD EPYC).", "pydefect, finite-size charge corrections, 18 runs: 2 to 4 s each on 4 vCPUs (AMD EPYC), summing to 59 s.", "Its runs, timed or not, include those on the perfect crystal, and any on an element, but not those behind its hull of competing phases."]}}